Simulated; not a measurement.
{"title": "Infrared bands before and after a step. First ligand exchange, on GaAs(110), with one OH on each top Ga and one H on each top As: SiMe₃(NMe₂) binds at O–H and loses NMe₂ as HNMe₂", "sort": "first ligand exchange", "process": "Steps of this sort occur in an inhibitor's adsorption for area-selective deposition. These molecules and this surface are one of many combinations that were calculated for comparison, and need not be a working process.", "equation": "O–H* + SiMe₃(NMe₂) → O–SiMe₃* + HNMe₂", "notation": "A star marks what is bound to the surface. Me is methyl and NMe₂ is dimethylamido.", "surface": "GaAs(110), with one OH on each top Ga and one H on each top As", "molecules": ["SiMe₃(NMe₂), (dimethylamino)trimethylsilane (DMATMS)", "HNMe₂, dimethylamine"], "series": [{"series": "on several surfaces: SiMe₃(NMe₂) binds at X–H and loses NMe₂ as HNMe₂", "what_changes": "the surface", "here": "GaAs(110), with one OH on each top Ga and one H on each top As"}], "method": {"structures": "The slab was cut from the bulk crystal, with 5 atomic layers and the same ending on its back. That and the lowest 2 atomic layers are held. The best arrangements from annealing with the learned potential PET-MAD-S were at most 0.01 eV lower in DFT. The cell has r²SCAN+rVV10's own lattice constants. A learned potential (or in a few steps a rule) proposed the step's product, and r²SCAN+rVV10 in our DFT code relaxed it and the surface before the step. Lower forms may exist. The periodic cell is 11.98 by 11.30 Å at 90°, with about 10 Å of vacuum along z. For this record each method relaxed all but the 42 held atoms again, in that same cell, by our quasi-Newton optimiser on VASP's forces, to 0.015 eV/Å unless a doubt says otherwise.", "dft": "Plane-wave PAW DFT in VASP 6.6.1, with a cutoff of 520 eV, a 2×2 mesh of k-points shifted from Γ by 0.5 and 0.5 of a step, Gaussian smearing of 0.01 eV, a dipole correction, and no spin unless a note says so. The slab's As has no semicore shells, but for some or all of the atoms that move. A value is r²SCAN+rVV10's unless it names another method.", "vibrations": "Each method's force constants are from central differences of its forces, at ±0.03 Å, or ±0.015 Å for an H on C, N, O, F or another H. Only the atoms whose positions are listed move: the added and the reacting groups, some other groups whose bond to H the step stretches, shortens or turns, and some of the atoms that hold them. The others are held in place, and atoms that a translation of the slab relates share their constants.", "bands": "A band gathers nearby modes with one assignment, and gives their summed intensity and their mean wavenumber, weighted by the intensities of r²SCAN+rVV10's modes. Another method's modes, and those with every moving H replaced by D, are matched by overlap, and left out where that is poor. Modes under 300 cm⁻¹ aren't given, nor the slab's own, nor most that are dark because like groups move out of phase. A band's coupling is the kinetic energy that the held neighbours would have as free masses, as a share of its own. It's stated from 4%, where the band is less sure, and the band is left out from 8%, or from 30% for a ligand's own motion. Some that are given still lie among the slab's own phonons, and would mix with them.", "assignments": "Our code makes the assignments, by each bond's share of the potential energy and the bends' kinetic energies. Shares are rough for bends, and for bonds in a ring or a bridge, so a name with a share under half is unsure too. “On” lists a group's bonded neighbours, and a dash says nothing of a bond's order. Symmetric and antisymmetric compare a bridge's bonds to like atoms, and otherwise the like bonds of the atom that is named first. A group is called hydrogen-bonded if its H points towards a C, N, O or F within 2.2 Å, and weakly so within 2.6 Å. Those limits are 2.3 and 2.9 Å for a heavier chalcogen or halogen, and 1.8 and 2.05 Å for a hydride. A force constant is the Cartesian one between the bond's two atoms, along the bond, and not a valence one.", "intensities": "An intensity is the usual double-harmonic one, per mole of cells, for only the named directions of the field. The normal one is from the slope of the whole cell's dipole, so it includes the slab's screening, and is that for a field in the vacuum. That slope is found from the forces in fields of ±0.1 V/Å. The in-plane one sums both directions, from PBEsol's Born charges by perturbation theory, with no dipole correction. These are rough on so few k-points, and what their sum misses zero by is taken off the slab's own heavy atoms.", "anharmonicity": "“With anharmonicity” is an estimate for stretches of H, which takes each bond as a Morse oscillator whose exponent is from DFT's forces at ±0.06 Å, with one exponent for all of a carbon's H. It's rough for hydrogen-bonded groups."}, "known_errors": ["Against 31 measured bands of groups on semiconductors, r²SCAN+rVV10's wavenumbers (with anharmonicity for stretches of H, and otherwise harmonic) are a median 0.6% off, or 12 cm⁻¹, with 12 too high. 30 are within 6%, and the worst is 7% off. Of 23 differences of 20 cm⁻¹ or more between like bands, 23 have the right sign, and their median error is 30%. That passed our marks, which were a median of 2.5%, nine in ten within 6%, four signs in five, and differences to 50%.", "Intensities weren't checked on surfaces. In 21 measured bands of 8 small gases, r²SCAN+rVV10's are a median 18% off, and lie between 0.7 and 1.6 times the measured ones, which are themselves unsure by 10 to 20%.", "The former's intensities of over 10 km/mol changed by a median of under 1% (at most 87%).", "The former's intensities of over 10 km/mol changed by a median 3% (at most 25%).", "Wavenumbers are unscaled, and are for this one structure at rest, with its periodic images moving in phase. Overtones, Fermi resonances, line widths, temperature, other conformers and sites, and coupling to groups that are held are all left out."], "before_the_step": {"moving_atoms": "Ga₄H₄O₄", "modes_given": "12 of 36", "bands": [{"assignment": "O–H stretch of OH on Ga", "at": "O61 O65 O69 O71", "modes": 4, "harmonic_per_cm": {"r²SCAN+rVV10": 3778, "rev-vdW-DF2": 3651, "PBEsol": 3680}, "with_anharmonicity_per_cm": 3591, "harmonic_with_D_per_cm": 2750, "bond_Å": {"r²SCAN+rVV10": 0.964, "rev-vdW-DF2": 0.974, "PBEsol": 0.974}, "force_constant_eV_per_Å2": 49.4}, {"assignment": "bend of OH on Ga", "at": "O61 O65 O69 O71", "modes": 4, "harmonic_per_cm": {"r²SCAN+rVV10": 852, "rev-vdW-DF2": 840, "PBEsol": 841}, "range_per_cm": [839, 854], "harmonic_with_D_per_cm": 613}, {"assignment": "Ga–O stretch of OH on Ga", "at": "O61 O65 O69 O71", "modes": 4, "harmonic_per_cm": {"r²SCAN+rVV10": 629, "rev-vdW-DF2": 596, "PBEsol": 614}, "range_per_cm": [618, 630], "harmonic_with_D_per_cm": 639, "bond_Å": {"r²SCAN+rVV10": 1.823, "rev-vdW-DF2": 1.837, "PBEsol": 1.819}, "force_constant_eV_per_Å2": 17.1}], "agreement": "rev-vdW-DF2's wavenumbers lie a mean 3.3% below r²SCAN+rVV10's. PBEsol's wavenumbers lie a mean 2.1% below r²SCAN+rVV10's.", "positions_Å": "Ga49 4.00 11.26 14.81; Ga51 -3.98 11.26 14.81; Ga53 0.01 11.25 14.80; Ga54 0.01 5.61 14.80; O61 3.87 10.15 16.25; H62 4.69 10.12 16.76; O65 -4.12 10.16 16.25; H66 -3.30 10.11 16.75; O69 -0.13 10.14 16.24; H70 0.68 10.12 16.76; O71 -0.13 4.50 16.25; H72 0.69 4.47 16.76"}, "after_the_step": {"moving_atoms": "Ga₄SiC₃H₁₂O₄", "modes_given": "39 of 72", "bands": [{"assignment": "O–H stretch of OH on Ga", "at": "O71", "modes": 1, "harmonic_per_cm": {"r²SCAN+rVV10": 3783, "rev-vdW-DF2": 3654, "PBEsol": 3687}, "with_anharmonicity_per_cm": 3595, "harmonic_with_D_per_cm": 2754, "bond_Å": {"r²SCAN+rVV10": 0.963, "rev-vdW-DF2": 0.974, "PBEsol": 0.973}, "force_constant_eV_per_Å2": 49.5}, {"assignment": "O–H stretch of weakly hydrogen-bonded OH on Ga", "at": "O69", "modes": 1, "harmonic_per_cm": {"r²SCAN+rVV10": 3774, "rev-vdW-DF2": 3644, "PBEsol": 3637}, "with_anharmonicity_per_cm": 3584, "harmonic_with_D_per_cm": 2747, "bond_Å": {"r²SCAN+rVV10": 0.963, "rev-vdW-DF2": 0.974, "PBEsol": 0.976}, "force_constant_eV_per_Å2": 49.1, "hydrogen_bond": "2.58 Å from H to C"}, {"assignment": "O–H stretch of OH on Ga", "at": "O65", "modes": 1, "harmonic_per_cm": {"r²SCAN+rVV10": 3727, "rev-vdW-DF2": 3592, "PBEsol": 3490}, "with_anharmonicity_per_cm": 3535, "harmonic_with_D_per_cm": 2714, "bond_Å": {"r²SCAN+rVV10": 0.967, "rev-vdW-DF2": 0.978, "PBEsol": 0.985}, "force_constant_eV_per_Å2": 48.3}, {"assignment": "antisymmetric C–H stretch of CH₃ on Si", "at": "C98 C102 C106", "modes": 6, "harmonic_per_cm": {"r²SCAN+rVV10": 3084, "rev-vdW-DF2": 3000, "PBEsol": 3027}, "range_per_cm": [3069, 3093], "by_field_per_cm": {"normal": 3089, "in_plane": 3078}, "with_anharmonicity_per_cm": 2956, "harmonic_with_D_per_cm": 2281, "normal_intensity_km_per_mol": {"r²SCAN+rVV10": 31, "rev-vdW-DF2": 29, "PBEsol": 17}, "in_plane_intensity_km_per_mol": {"PBEsol": 33}, "bond_Å": {"r²SCAN+rVV10": 1.095, "rev-vdW-DF2": 1.104, "PBEsol": 1.104}, "force_constant_eV_per_Å2": 29.9}, {"assignment": "symmetric C–H stretch of CH₃ on Si", "at": "C98 C102 C106", "modes": 3, "harmonic_per_cm": {"r²SCAN+rVV10": 2993, "rev-vdW-DF2": 2917, "PBEsol": 2931}, "range_per_cm": [2989, 3005], "with_anharmonicity_per_cm": 2865, "harmonic_with_D_per_cm": 2150, "normal_intensity_km_per_mol": {"r²SCAN+rVV10": 1.0, "rev-vdW-DF2": 1.0, "PBEsol": 1.3}, "in_plane_intensity_km_per_mol": {"PBEsol": 27}, "bond_Å": {"r²SCAN+rVV10": 1.096, "rev-vdW-DF2": 1.104, "PBEsol": 1.105}, "force_constant_eV_per_Å2": 29.8}, {"assignment": "antisymmetric deformation of CH₃ on Si", "at": "C98 C102 C106", "modes": 6, "harmonic_per_cm": {"r²SCAN+rVV10": 1452, "rev-vdW-DF2": 1411, "PBEsol": 1385}, "range_per_cm": [1433, 1462], "by_field_per_cm": {"normal": 1461, "in_plane": 1446}, "harmonic_with_D_per_cm": 1047, "normal_intensity_km_per_mol": {"r²SCAN+rVV10": 7.6, "rev-vdW-DF2": 7.1, "PBEsol": 9.3}, "in_plane_intensity_km_per_mol": {"PBEsol": 13}}, {"assignment": "umbrella of CH₃ on Si", "at": "C98 C102 C106", "modes": 3, "harmonic_per_cm": {"r²SCAN+rVV10": 1255, "rev-vdW-DF2": 1225, "PBEsol": 1197}, "range_per_cm": [1248, 1265], "by_field_per_cm": {"normal": 1262, "in_plane": 1254}, "harmonic_with_D_per_cm": 1001, "normal_intensity_km_per_mol": {"r²SCAN+rVV10": 14, "rev-vdW-DF2": 12, "PBEsol": 14}, "in_plane_intensity_km_per_mol": {"PBEsol": 110}}, {"assignment": "Si–O stretch of O on Ga and Si", "at": "O61", "share_percent": 74, "mixed_with": "Ga–O stretch of O on Ga and Si (18%)", "modes": 1, "harmonic_per_cm": {"r²SCAN+rVV10": 956, "rev-vdW-DF2": 910, "PBEsol": 923}, "harmonic_with_D_per_cm": 946, "bond_Å": {"r²SCAN+rVV10": 1.641, "rev-vdW-DF2": 1.659, "PBEsol": 1.654}, "force_constant_eV_per_Å2": 24.1}, {"assignment": "bend of OH on Ga", "at": "O65", "modes": 1, "harmonic_per_cm": {"r²SCAN+rVV10": 903, "rev-vdW-DF2": 895, "PBEsol": 981}, "harmonic_with_D_per_cm": 671}, {"assignment": "rock of CH₃ on Si", "at": "C98 C102 C106", "share_percent": 73, "modes": 3, "harmonic_per_cm": {"r²SCAN+rVV10": 854, "rev-vdW-DF2": 835, "PBEsol": 828}, "range_per_cm": [845, 866], "by_field_per_cm": {"normal": 846, "in_plane": 854}, "harmonic_with_D_per_cm": 728}, {"assignment": "bend of OH on Ga", "at": "O69 O71", "share_percent": 78, "mixed_with": "rock of CH₃ on Si (16%)", "modes": 2, "harmonic_per_cm": {"r²SCAN+rVV10": 835, "rev-vdW-DF2": 822, "PBEsol": 825}, "range_per_cm": [833, 841]}, {"assignment": "rock of CH₃ on Si", "at": "C98 C102 C106", "share_percent": 61, "mixed_with": "antisymmetric Si–C stretch of CH₃ on Si (27%)", "modes": 2, "harmonic_per_cm": {"r²SCAN+rVV10": 751, "rev-vdW-DF2": 735, "PBEsol": 727}, "range_per_cm": [746, 757], "harmonic_with_D_per_cm": 615, "normal_intensity_km_per_mol": {"r²SCAN+rVV10": 0.0, "rev-vdW-DF2": 0.1, "PBEsol": 0.1}, "in_plane_intensity_km_per_mol": {"PBEsol": 82}}, {"assignment": "antisymmetric Si–C stretch of CH₃ on Si", "at": "C98 C102 C106", "share_percent": 54, "mixed_with": "rock of CH₃ on Si (42%)", "modes": 2, "harmonic_per_cm": {"r²SCAN+rVV10": 680, "rev-vdW-DF2": 663, "PBEsol": 657}, "range_per_cm": [678, 689], "harmonic_with_D_per_cm": 554, "normal_intensity_km_per_mol": {"r²SCAN+rVV10": 0.1, "rev-vdW-DF2": 0.0, "PBEsol": 0.0}, "in_plane_intensity_km_per_mol": {"PBEsol": 2.4}, "bond_Å": {"r²SCAN+rVV10": 1.868, "rev-vdW-DF2": 1.88, "PBEsol": 1.873}, "force_constant_eV_per_Å2": 14.7}, {"assignment": "rock of CH₃ on Si", "at": "C98 C102 C106", "modes": 1, "harmonic_per_cm": {"r²SCAN+rVV10": 671, "rev-vdW-DF2": 659, "PBEsol": 645}, "harmonic_with_D_per_cm": 503, "normal_intensity_km_per_mol": {"r²SCAN+rVV10": 0.1, "rev-vdW-DF2": 0.1, "PBEsol": 0.1}, "in_plane_intensity_km_per_mol": {"PBEsol": 0.8}}, {"assignment": "symmetric Si–C stretch of CH₃ on Si", "at": "C98 C102 C106", "modes": 1, "harmonic_per_cm": {"r²SCAN+rVV10": 628, "rev-vdW-DF2": 608, "PBEsol": 614}, "harmonic_with_D_per_cm": 547, "normal_intensity_km_per_mol": {"r²SCAN+rVV10": 0.1, "rev-vdW-DF2": 0.1, "PBEsol": 0.0}, "in_plane_intensity_km_per_mol": {"PBEsol": 5.4}, "bond_Å": {"r²SCAN+rVV10": 1.869, "rev-vdW-DF2": 1.881, "PBEsol": 1.875}, "force_constant_eV_per_Å2": 14.6}, {"assignment": "Ga–O stretch of OH on Ga", "at": "O65 O69 O71", "modes": 3, "harmonic_per_cm": {"r²SCAN+rVV10": 623, "rev-vdW-DF2": 589, "PBEsol": 608}, "range_per_cm": [610, 631], "harmonic_with_D_per_cm": 605, "bond_Å": {"r²SCAN+rVV10": 1.824, "rev-vdW-DF2": 1.839, "PBEsol": 1.822}, "force_constant_eV_per_Å2": 16.9}, {"assignment": "Ga–O stretch of O on Ga and Si", "at": "O61", "share_percent": 55, "mixed_with": "Si–O stretch of O on Ga and Si (20%)", "modes": 1, "harmonic_per_cm": {"r²SCAN+rVV10": 499, "rev-vdW-DF2": 475, "PBEsol": 480}, "harmonic_with_D_per_cm": 471, "normal_intensity_km_per_mol": {"r²SCAN+rVV10": 0.3, "rev-vdW-DF2": 0.2, "PBEsol": 0.5}, "bond_Å": {"r²SCAN+rVV10": 1.809, "rev-vdW-DF2": 1.824, "PBEsol": 1.809}, "force_constant_eV_per_Å2": 17.0}, {"assignment": "torsion of OH on Ga", "at": "O65", "modes": 1, "harmonic_per_cm": {"r²SCAN+rVV10": 390, "rev-vdW-DF2": 387, "PBEsol": 525}, "harmonic_with_D_per_cm": 281}], "agreement": "rev-vdW-DF2's wavenumbers lie a mean 2.8% below r²SCAN+rVV10's, and it agrees on the order of 29 of 29 pairs of bands 20 to 200 cm⁻¹ apart. PBEsol's wavenumbers lie a mean 0.5% below r²SCAN+rVV10's, and it agrees on the order of 27 of 29 pairs of bands 20 to 200 cm⁻¹ apart.", "positions_Å": "Ga49 4.01 11.23 14.77; Ga51 8.02 11.28 14.81; Ga53 11.93 11.27 14.79; Ga54 11.98 16.89 14.80; O61 4.02 10.02 16.12; O65 8.08 10.21 16.28; H66 9.00 10.13 16.58; O69 11.62 10.12 16.18; H70 12.21 10.26 16.93; O71 11.88 15.76 16.23; H72 12.67 15.80 16.78; Si97 4.09 10.19 17.75; C98 5.06 11.71 18.23; H99 4.61 12.62 17.84; H100 5.11 11.81 19.32; H101 6.09 11.64 17.86; C102 2.34 10.34 18.41; H103 2.32 10.45 19.50; H104 1.75 9.46 18.15; H105 1.86 11.23 17.99; C106 4.90 8.66 18.44; H107 4.42 7.75 18.09; H108 4.86 8.65 19.54; H109 5.96 8.62 18.15"}, "difference_spectrum": {"about": "r²SCAN+rVV10's harmonic spectrum of the moving groups alone, after the step less before, for a field along the normal, with Gaussian lines 20 cm⁻¹ wide at half height. These are its largest peaks above 1020 cm⁻¹ that come from the bands given, each as the km/mol of one line of the same height. A band that only shifts makes a loss beside a gain, though one of the two can be too low or too weak to be listed. Gases aren't included. Nor are any groups that were held, whose intensities can change by as much or more, as an adsorbate screens or turns them.", "peaks": [{"per_cm": 3785, "mostly": "O–H stretch of OH on Ga"}, {"per_cm": 3769, "mostly": "O–H stretch of weakly hydrogen-bonded OH on Ga"}, {"per_cm": 3727, "mostly": "O–H stretch of OH on Ga"}, {"per_cm": 3091, "gain": 27, "mostly": "antisymmetric C–H stretch of CH₃ on Si"}, {"per_cm": 1462, "gain": 7.2, "mostly": "antisymmetric deformation of CH₃ on Si"}, {"per_cm": 1265, "mostly": "umbrella of CH₃ on Si"}], "held_groups": "By PBEsol's forces in fields of ±0.1 V/Å, and with each bond as a local mode, the held bonds' stretches' summed normal intensity goes from 13 to 11 km/mol for 6 As–H and from 18 to 12 km/mol for 2 O–H."}, "run_times": ["r²SCAN+rVV10 relaxation in VASP, after a rough warm-up in PBEsol, 2 runs (96 to 108 atoms): 1,436 to 4,703 s each on 32 vCPUs (AMD EPYC).", "r²SCAN+rVV10 force constants and dipole derivatives by finite differences in VASP, after a rough warm-up in PBEsol, 17 runs (96 to 108 atoms): 2,970 to 10,881 s each on 32 vCPUs (AMD EPYC, Intel Xeon).", "r²SCAN+rVV10 forces in two fields along the normal in VASP, after a rough warm-up in PBEsol, 2 runs (96 to 108 atoms): 1,336 to 1,970 s each on 32 vCPUs (AMD EPYC).", "rev-vdW-DF2 relaxation in VASP, after a rough warm-up in PBEsol, 2 runs (96 to 108 atoms): 1,891 to 3,054 s each on 16 vCPUs (AMD EPYC, Intel Xeon).", "rev-vdW-DF2 force constants and dipole derivatives by finite differences in VASP, after a rough warm-up in PBEsol, 13 runs (96 to 108 atoms): 2,329 to 16,719 s each on 16 vCPUs (AMD EPYC, Intel Xeon).", "rev-vdW-DF2 forces in two fields along the normal in VASP, after a rough warm-up in PBEsol, 2 runs (96 to 108 atoms): 1,479 to 1,679 s each on 16 vCPUs (AMD EPYC).", "PBEsol relaxation in VASP, after a rough warm-up in PBEsol, 2 runs (96 to 108 atoms): 1,451 to 5,228 s each on 16 vCPUs (AMD EPYC).", "PBEsol force constants and dipole derivatives by finite differences in VASP, after a rough warm-up in PBEsol, 15 runs (96 to 108 atoms): 1,589 to 13,649 s each on 16 vCPUs (AMD EPYC, Intel Xeon).", "PBEsol Born charges by perturbation theory in VASP, after a rough warm-up in PBEsol, 2 runs (96 to 108 atoms): 8,779 to 9,471 s each on 16 vCPUs (AMD EPYC, Intel Xeon).", "PBEsol forces in two fields along the normal in VASP, after a rough warm-up in PBEsol, 2 runs (96 to 108 atoms): 853 to 1,474 s each on 16 vCPUs (AMD EPYC, Intel Xeon)."]}